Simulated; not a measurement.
{"formula": "InMo3Te3", "space_group": "P6_3/m", "property": "Raman spectrum", "method": {"name": "harmonic modes at Γ, from force constants by displacements in r²SCAN+rVV10", "program": "The DFT code, with our own scripts for the modes and their symmetries", "known_error": "In our tests on 8 metals, half of 23 measured Raman lines were met within 2.1%, but three were 13 to 15% off."}, "notes": ["Only a few kinds of bond are examined in naming a mode's motion, so it may also stretch others.", "The lines' areas aren't calculated.", "The k-points can move a metal's low modes far: in our tests a denser mesh raised one by half in one metal, and made a large imaginary one real in another.", "The values leave out spin–orbit coupling."], "caution": "Some of these results are doubtful; see the notes after them.", "structure": {"cell": {"a": 9.456, "c": 4.581}, "sites": [["In", "2c", "1/3", "2/3", 0.25], ["Mo", "6h", 0.03, 0.1736, 0.25], ["Te", "6h", 0.373, 0.3073, 0.25]], "relaxed_in": "r²SCAN+rVV10", "starting_structure": "a calculated one from the Materials Project"}, "values": {"lines_allowed_by_symmetry": 11, "strongest_line_cm-1": null, "strongest_line_percent_of_area": null, "strongest_line_efficiency_1e-9_per_cm_per_sr": null, "total_efficiency_1e-9_per_cm_per_sr": null, "lines": [{"frequency_cm-1": 40, "symmetry": "Ag", "kinetic_energy_and_motion": "Te 86%"}, {"frequency_cm-1": 41, "symmetry": "E2g", "kinetic_energy_and_motion": "In 99%"}, {"frequency_cm-1": 88, "symmetry": "E1g", "kinetic_energy_and_motion": "Te 91%"}, {"frequency_cm-1": 94, "symmetry": "E2g", "kinetic_energy_and_motion": "Te 98%"}, {"frequency_cm-1": 124, "symmetry": "E2g", "kinetic_energy_and_motion": "Te 89%"}, {"frequency_cm-1": 152, "symmetry": "Ag", "kinetic_energy_and_motion": "Te 100%; stretches Mo–Te"}, {"frequency_cm-1": 181, "symmetry": "Ag", "kinetic_energy_and_motion": "Mo 86%; stretches Mo–Te"}, {"frequency_cm-1": 204, "symmetry": "E1g", "kinetic_energy_and_motion": "Mo 91%; stretches Mo–Te"}, {"frequency_cm-1": 204, "symmetry": "E2g", "kinetic_energy_and_motion": "Mo 97%"}, {"frequency_cm-1": 270, "symmetry": "E2g", "kinetic_energy_and_motion": "Mo 92%; stretches Mo–Te"}, {"frequency_cm-1": 280, "symmetry": "Ag", "kinetic_energy_and_motion": "Mo 100%"}], "optical_modes_by_where_symmetry_allows_them": {"Raman": "4Ag + 2E1g + 5E2g", "infrared": "2Au + 4E1u", "neither Raman nor infrared": "3Bg + 4Bu + 2E2u"}}, "ground_state": {"method": "r²SCAN+rVV10", "program": "dft", "energy_above_hull_meV_per_atom": 0, "magnetic_order": "none"}, "notes_on_the_results": {"notes": ["In r²SCAN+rVV10 the crystal has no gap, so any laser would be in resonance.", "In its harmonic spectrum, by frozen waves, a mode at Γ or on the zone's boundary is too soft, beside the calculation's noise, to be sure of its frequency or that it's real."]}, "run_times": {"this_property": ["r²SCAN+rVV10 finite-difference Γ-point phonons with their ground state (14 atoms, 297 k-points): 10 min on 16 vCPUs (AMD EPYC)."]}}